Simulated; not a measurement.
{"formula": "CaZn", "space_group": "Cmcm", "property": "plasma frequency and Fermi velocity", "method": {"name": "r²SCAN", "program": "The DFT code and BoltzTraP2 26.3.1", "known_error": "In our tests on 28 metals, its plasma frequencies missed the measured ones by 13% in the median and were mostly too high, most of all in the magnets Fe and FeSn, at 1.7 and 2.6 times the measured."}, "notes": ["BoltzTraP2 interpolated the bands from 808 irreducible k-points. The sums over the Fermi surface are at 300 K, without spin–orbit coupling. The plasma frequency is Drude's, unscreened. All electrons are taken to have one mean free path λ, which isn't calculated. Correlations that make electrons heavier are left out."], "values": {"plasma_frequency_eV": 5.09, "rms_fermi_velocity_1e5_m_per_s": 5.85, "resistivity_times_mean_free_path_1e-16_ohm_m2": 12.1, "lowest_plasma_frequency_eV": 3.75, "highest_plasma_frequency_eV": 6.22, "resistivity_times_mean_free_path_along_best_axis_1e-16_ohm_m2": 8.21, "resistivity_times_mean_free_path_along_worst_axis_1e-16_ohm_m2": 20.0}, "structure": {"cell": {"a": 4.216, "b": 11.246, "c": 4.41}, "sites": [["Ca", "4c", 0, 0.1453, 0.25], ["Zn", "4c", 0, 0.4392, 0.25]], "relaxed_in": "r²SCAN", "starting_structure": "a calculated one from the Materials Project"}, "ground_state": {"method": "r²SCAN", "program": "dft", "energy_above_hull_meV_per_atom": 0, "magnetic_order": "none"}, "notes_on_the_results": {"notes": ["The plasma frequency is 6.22 eV along c, 5.00 along a and 3.75 along b, with a root mean square of 5.09.", "The resistivity times λ is 8.21 × 10⁻¹⁶ Ω m² along c, 13.0 along a and 20.0 along b, with a harmonic mean of 12.1."]}, "run_times": {"this_property": ["r²SCAN single point with band energies, 4 runs (4 atoms, 480 k-points): from 8 s (bands at 320 k-points) to 13 s (bands at 136 k-points) on 4 vCPUs, summing to 40 s.", "r²SCAN single point with band energies (4 atoms, 480 k-points, bands at 808 k-points): 5 s on 16 vCPUs (AMD EPYC).", "BoltzTraP2, band interpolation and Boltzmann transport, 3 runs (4 atoms, 4 bands): from 9 s (136 irreducible k-points) to 11 s (808 irreducible k-points) on 4 vCPUs (Intel Xeon), summing to 30 s.", "Together these used 6.0 vCPU-minutes."]}}